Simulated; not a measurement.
{"formula": "C3H3N5O4", "space_group": "P2_1/c", "property": "electric field gradients and quadrupole couplings", "method": {"name": "r²SCAN+rVV10", "program": "dft", "known_error": "In our tests on 74 crystals, 83 quadrupole couplings of various elements lay typically 10% from the measured ones, and within 25% four times in five, though small ones can be far off."}, "notes": ["The gradients are for atoms at rest. Vzz is the tensor's principal value of largest size. A coupling is the size of eQVzz/h, for the isotope's tabulated quadrupole moment Q (Stone, IAEA, INDC(NDS)-0833, 2021). A site's number counts its element's sites in the structure's order.", "Our tests had no ²H, and no ¹⁴N in a molecule. Where water or a CH₃, NH₃ or NH₄ group turns, a measured coupling is an average, and can be far smaller.", "The remaining notes are on the crystal's structure and ground state.", "In a crystal of molecules, the gap in r²SCAN+rVV10 was typically 35 to 45% narrower than by G₀W₀ in our tests."], "caution": "Some of these results are doubtful; see the notes after them.", "structure": {"cell": {"a": 6.481, "b": 9.172, "c": 10.543, "beta": 104.36}, "sites": [["C", "4e", 0.0704, 0.2005, 0.4205], ["C", "4e", 0.1287, 0.7473, 0.7585], ["C", "4e", 0.3067, 0.5368, 0.6786], ["H", "4e", 0.2166, 0.7421, 0.8597], ["H", "4e", 0.245, 0.0565, 0.1171], ["H", "4e", 0.3706, 0.5046, 0.78], ["O", "4e", 0.2695, -0.0007, 0.4965], ["O", "4e", 0.3011, 0.1896, 0.6225], ["O", "4e", 0.3648, 0.0084, 0.8688], ["O", "4e", 0.4905, 0.7222, 0.5961], ["N", "4e", 0.0128, 0.1538, 0.296], ["N", "4e", 0.0219, 0.6806, 0.5504], ["N", "4e", 0.1502, 0.6474, 0.6678], ["N", "4e", 0.225, 0.1244, 0.5203], ["N", "4e", 0.494, 0.5956, 0.6309]], "relaxed_in": "r²SCAN+rVV10", "starting_structure": "a measured one from the Crystallography Open Database"}, "values": {"sites": {"C1": {"Vzz_1e21_V_per_m2": 1.36, "asymmetry": 0.31}, "C2": {"Vzz_1e21_V_per_m2": -2.85, "asymmetry": 0.31}, "C3": {"Vzz_1e21_V_per_m2": -4.13, "asymmetry": 0.92}, "H1": {"Vzz_1e21_V_per_m2": 2.82, "asymmetry": 0.08, "isotope": "2H", "quadrupole_coupling_size_MHz": 0.195, "highest_NQR_line_MHz": 0.15}, "H2": {"Vzz_1e21_V_per_m2": 2.57, "asymmetry": 0.08, "isotope": "2H", "quadrupole_coupling_size_MHz": 0.178, "highest_NQR_line_MHz": 0.137}, "H3": {"Vzz_1e21_V_per_m2": 2.63, "asymmetry": 0.07, "isotope": "2H", "quadrupole_coupling_size_MHz": 0.182, "highest_NQR_line_MHz": 0.14}, "O1": {"Vzz_1e21_V_per_m2": -22.5, "asymmetry": 0.62, "isotope": "17O", "quadrupole_coupling_size_MHz": 13.9, "highest_NQR_line_MHz": 3.93}, "O2": {"Vzz_1e21_V_per_m2": -22.1, "asymmetry": 0.67, "isotope": "17O", "quadrupole_coupling_size_MHz": 13.7, "highest_NQR_line_MHz": 3.83}, "O3": {"Vzz_1e21_V_per_m2": -21.8, "asymmetry": 0.61, "isotope": "17O", "quadrupole_coupling_size_MHz": 13.5, "highest_NQR_line_MHz": 3.8}, "O4": {"Vzz_1e21_V_per_m2": -22.1, "asymmetry": 0.56, "isotope": "17O", "quadrupole_coupling_size_MHz": 13.7, "highest_NQR_line_MHz": 3.89}, "N1": {"Vzz_1e21_V_per_m2": -8.29, "asymmetry": 0.03, "Vzz_axis": "at 49° to its shortest bond (to C)", "isotope": "14N", "quadrupole_coupling_size_MHz": 4.1, "highest_NQR_line_MHz": 3.1}, "N2": {"Vzz_1e21_V_per_m2": -8.86, "asymmetry": 0.68, "Vzz_axis": "at 33° to its shortest bond (to C)", "isotope": "14N", "quadrupole_coupling_size_MHz": 4.38, "highest_NQR_line_MHz": 4.03}, "N3": {"Vzz_1e21_V_per_m2": -6.52, "asymmetry": 0.6, "Vzz_axis": "at 87° to its shortest bond (to N)", "isotope": "14N", "quadrupole_coupling_size_MHz": 3.22, "highest_NQR_line_MHz": 2.9}, "N4": {"Vzz_1e21_V_per_m2": -1.92, "asymmetry": 0.22, "Vzz_axis": "at 62° to its shortest bond (to O)", "isotope": "14N", "quadrupole_coupling_size_MHz": 0.947, "highest_NQR_line_MHz": 0.763}, "N5": {"Vzz_1e21_V_per_m2": -2.89, "asymmetry": 0.15, "Vzz_axis": "at 61° to its shortest bond (to O)", "isotope": "14N", "quadrupole_coupling_size_MHz": 1.43, "highest_NQR_line_MHz": 1.12}}}, "ground_state": {"method": "r²SCAN+rVV10", "program": "dft", "energy_above_hull_meV_per_atom": 630, "magnetic_order": "none"}, "notes_on_the_results": {"notes": ["By Löwdin's projections, N1's p orbital along the axis of Vzz holds 1.58 electrons, and the two across it 1.15 each on average; N2's p orbital along the axis of Vzz holds 1.53 electrons, and the two across it 1.10 each on average; N3's p orbital along the axis of Vzz holds 1.45 electrons, and the two across it 1.14 each on average. These counts move charge from anions to cations, so they compare only between sites with like neighbours, and to about 0.03 electron. In our tests such counts followed large changes of a gradient, but not always those of about 10%.", "Where the asymmetry is near 1, Vzz's sign and axis say little.", "The remaining notes are on the crystal's structure and ground state.", "Its volume ends 7% smaller than in the measured structure from which it began. The calculation leaves out thermal and zero-point expansion.", "Another structure of this formula, a measured one (COD 7235786) in space group P-1, made of separate C₆H₂O₈N₉ and NH₄ groups, lies 30 meV per atom below the crystal."]}, "run_times": {"this_property": ["r²SCAN+rVV10 single point with electric field gradients (60 atoms, 60 k-points): 39 s on 16 vCPUs (Intel Xeon).", "r²SCAN+rVV10 single point (60 atoms, 60 k-points): 19 s on 16 vCPUs (AMD EPYC).", "Together these used 15 vCPU-minutes."]}}